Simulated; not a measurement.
{"formula": "Y3Au3Bi4", "space_group": "I-43d", "property": "point defect", "of": {"defect": "Zr on Y's site"}, "method": {"name": "HSE06 supercell at one k-point, with the atoms held where r²SCAN+rVV10 left them after a search in PBEsol, and corrected for its size", "program": "VASP 6.6.1, with our DFT code for the band gap and the permittivities, and pydefect 0.10.1 for the correction"}, "notes": ["Charges from +1 to −1 were calculated, in a supercell of 60 atoms whose images lie 10.1 Å apart. There, at one mean-value k-point, away from Γ, VASP relaxed ten defect structures with PBEsol, and then, with r²SCAN+rVV10, the best at each charge that the defect held. A relaxation stops, often at its first step in the second functional, once it is predicted to gain under 4 meV more in the first or 8 meV in the second, and that gain is counted. One that runs out of steps may have up to 50 meV left. The size correction (after Kumagai and Oba) uses a static permittivity of 38.", "Only the nearest neighbours are listed, so longer bonds may be left out.", "A shallow level's depth isn't the hybrid's own, since the model takes its mass and permittivity from the study in r²SCAN.", "The remaining notes are on the crystal's structure and ground state.", "Without spin–orbit coupling, the gap in r²SCAN+rVV10 of a compound of Pb, Bi or Po can be far wider than the real one, as it is in PbTe and Bi₂Te₃.", "With spin–orbit coupling a gap in r²SCAN+rVV10 is usually too narrow, so it needn't be nearer the real one than the gap without."], "caution": "Some of these results are doubtful; see the notes after them.", "values": {"host_band_gap_eV": 0.74, "stable_charges": [1, 0], "transition_levels": [{"charges": "+1/0", "above_valence_band_eV": 0.74, "below_conduction_band_eV": 0.0, "kind": "shallow donor"}]}, "structure": {"cell": {"a": 10.061}, "sites": [["Y", "12a", 0.375, 0, 0.25], ["Au", "12b", 0.875, 0, 0.25], ["Bi", "16c", 0.0904, 0.0904, 0.0904]], "relaxed_in": "r²SCAN+rVV10", "starting_structure": "a calculated one from the Alexandria database"}, "ground_state": {"method": "r²SCAN+rVV10", "program": "our DFT code", "energy_above_hull_meV_per_atom": 0, "magnetic_order": "none"}, "notes_on_the_results": {"notes": ["VASP then ran HSE06 on two of the defect's structures and on the perfect cell, with the atoms held. Those are the states that were stable in r²SCAN or might become so, with any other spin that lay lowest in PBEsol but that neither of the two could hold, and the hybrid hasn't tested any other charge. The valence-band top is the perfect cell's highest level, moved by r²SCAN's step from its k-point to the true top, and the gap of 0.7 eV is HSE06's by our DFT code. These values leave out spin–orbit coupling, which narrows the ground state's gap by 0.18 eV.", "As the Fermi level rises through the gap, the defect's charge goes from +1 to 0. (+1/0) is shallow: no deeper state of its electron was found, and a hydrogen-like model with a calculated band mass of 0.19 free-electron masses binds it by under 0.01 eV. No negative state was found to be stable in the gap.", "Counting from the valence-band top, the study from r²SCAN+rVV10's energies, in the same gap, has (+1/0) shallow, under 0.01 eV from the conduction-band bottom by a hydrogen-like model.", "At a charge of +1, it has 4 Au at 2.96 to 3.01 Å and 8 Bi at 3.28 to 3.59 Å, where Y had 4 Au at 3.08 Å and 8 Bi at 3.41 to 3.56 Å.", "Where Zr has a partly filled d or f shell, its levels are less sure, since its structures and spins come from semilocal functionals, and a hybrid too can misplace such a shell. At a charge of −1 the extra electrons spread widely from each of the search's usual starting structures that settled in PBEsol, whose conduction band lies too low. So four distorted starting structures were relaxed again at a k-point where that band lies 0.18 eV higher. None gave a settled structure with those electrons localised in the gap. A DX centre isn't ruled out.", "The remaining notes are on the crystal's structure and ground state.", "The ground state's band edges weren't searched for again with spin–orbit coupling, so its gap with that may be too wide."], "on_the_method": {"known_error": "Twenty donors' levels were 0.13 eV from measured ones on average, but the eight deeper than 0.1 eV were 0.3 off and the worst 1.2."}}, "run_times": {"this_property": ["Our DFT code, r²SCAN single point, 2 runs (20 atoms): 17 s (3×3×3 k-mesh) and 31 s (5×5×5 k-mesh) on 4 vCPUs (AMD EPYC).", "Our DFT code, r²SCAN single point with band energies, 3 runs (20 atoms, 4×4×4 k-mesh): from 13 s (bands at 20 k-points) to 18 s (bands at 19 k-points) on 16 vCPUs (AMD EPYC), summing to 47 s.", "Our DFT code, r²SCAN single point with band energies (20 atoms, 32 k-points, bands at 4 k-points): 23 s on 4 vCPUs (AMD EPYC).", "Our DFT code, HSE06 single point with band energies (20 atoms, 3×3×3 k-mesh, bands at 3 k-points): 2.8 min on 16 vCPUs (AMD EPYC).", "Our DFT code, r²SCAN DFPT Γ-point phonons, permittivity and Born charges with their ground state (20 atoms, 5×5×5 k-mesh, further k-points of its own for the field's response): 4.3 min on 16 vCPUs (AMD EPYC).", "pydefect, finite-size charge corrections, 11 runs: 2 to 3 s each on 4 vCPUs (AMD EPYC), summing to 25 s.", "Its runs, timed or not, include those on the perfect crystal, and the semilocal search for the defect's structures."]}}